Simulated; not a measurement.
{"formula": "BaSr(SeO3)2", "space_group": "R-3", "property": "refractive index and optical absorption", "method": {"name": "r²SCAN by independent particles, moved to HSE06's gap, without excitons, local fields, phonons or spin–orbit coupling", "program": "dft", "known_error": "In our tests on 54 crystals with direct gaps over 1.2 eV, it missed the refractive index measured below the gap by 3% on average, while Abbe numbers were about a quarter too high, and absorption near the edge was often only half the measured."}, "notes": ["Local fields, which are strong in a molecule or a molecular ion, would lower the index most along its bonds, and can halve the birefringence.", "Coordinates of k are in the reciprocal axes of the conventional cell.", "The remaining notes are on the crystal's structure and ground state.", "The gap in r²SCAN is typically 20 to 30% too narrow, by our tests."], "structure": {"cell": {"a": 5.862, "c": 18.12}, "sites": [["Ba", "3a", 0, 0, 0], ["Sr", "3b", 0, 0, 0.5], ["Se", "6c", 0, 0, 0.2084], ["O", "18f", 0.034, 0.2795, 0.2475]], "relaxed_in": "r²SCAN", "starting_structure": "a calculated one from the Alexandria database"}, "values": {"refractive_index_at_long_wavelengths": 1.77, "electronic_permittivity": 3.15, "refractive_index_at_589_nm": 1.8, "refractive_index_at_589_nm_by_polarisation": {"across c": 1.85, "along c": 1.7}, "birefringence_at_long_wavelengths": 0.136, "birefringence_at_589_nm": 0.145, "abbe_number": 40, "onset_of_direct_absorption_at_1_per_μm_eV": 5.95, "onset_above_band_gap_eV": 0.29, "onset_of_direct_absorption_at_10_per_μm_eV": 5.99, "direct_absorption_at_589_nm_per_μm": 0, "efficiency_of_an_ideal_solar_cell_0.5_μm_thick_by_direct_absorption_percent": 0.0}, "ground_state": {"method": "r²SCAN", "program": "dft", "energy_above_hull_meV_per_atom": 95, "magnetic_order": "none"}, "notes_on_the_results": {"notes": ["Every transition is moved up by 0.96 eV, which makes the least direct gap 5.95 eV, as in HSE06. The band gap in HSE06 is 5.66 eV, and without phonons nothing is absorbed between the two.", "The transition across r²SCAN's least direct gap, at a point near k = (0.44, −0.21, 1.14), is weak: its Kane energy 2|p|²/m is 0.42 eV, as a mean over polarisations (0.62 across c and 0.01 along c). The first transition at that point whose mean Kane energy is 1 eV or more lies 1.04 eV higher. But absorption is strong just above that gap, so the transition across the least direct gap doesn't describe the edge.", "The polarisations' onsets lie close together: their spread, from where one reaches 1 per μm to where all do, is 0.03 eV.", "Up to 13 eV, the mean ε₂, smoothed by 0.1 eV, has 5 peaks, of which the lowest in energy and the most prominent are 4.1 at 7.6 eV, 3.7 at 8.1 eV, 2.7 at 10.5 eV and 4.4 at 11.7 eV.", "The onsets share the error of HSE06's gap. In our tests on crystals other than halides to which it gave 4 to 6 eV, HSE06 missed 14 measured band gaps by 0.4 eV on average, nearly always too narrow, and 28 edges of absorption by as much, either way."]}, "run_times": {"this_property": ["HSE06 single point with band energies (10 atoms, 32 k-points, bands at 2 k-points): 12 s on 16 vCPUs (AMD EPYC).", "r²SCAN single point with independent-particle optics (10 atoms, 100 k-points, 91 bands, k·p interpolation between the k-points): 30 s on 4 vCPUs (AMD EPYC).", "r²SCAN single point with independent-particle optics (10 atoms, 100 k-points, 1 k-point for the optics, 32 empty bands): 10 s on 4 vCPUs (AMD EPYC).", "Together these used 5.9 vCPU-minutes."]}}